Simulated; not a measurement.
{"formula": "ZrTiCr2Fe2", "space_group": "Cm", "property": "orbital make-up of the electronic states", "method": {"name": "r²SCAN, with Löwdin's projections of the states", "program": "our DFT code", "known_error": "In our tests on 61 crystals, our DFT code and VASP agreed within 0.05 eV on a centre and 1 point on a share nine times in ten, but another choice of orbitals often changes a share by 10 to 60% of itself, and typically moves a centre by 0.1 eV, or by 0.3 for an early metal's d and 0.7 for a metal's p."}, "notes": ["Our DFT code projects the states on free atoms' orbitals, made orthogonal by Löwdin's method, and our own script averages over energy, so counts and shares are approximate.", "A shell's centre is the mean energy of the middle 80% of its filled states, over all its element's atoms, and its marks are the means around their 10% and 90% points. Its count includes its share of the bonds, so a formally empty shell has one too.", "Energies are from the Fermi level, and states are counted down to −12 eV, or −17 for Zr 4d, Ti 3d and Cr 3d. A shell may have gaps between its marks, so its centre is a mean and needn't be a level. Weight in a distant band can pull a mark far out, and the centre too.", "Densities of states are of both spins, and are converged to about 5%, except beside narrow peaks and in dips. Those at the Fermi level are averaged over about 0.1 eV, so beside a steep edge they take in its tail.", "The rest of the states lies in shells that aren't named, such as most elements' outer s, or in no orbital, as between the atoms. Most metals' empty p shells aren't projected on, so their neighbours' counts and shares take in part of that weight.", "The remaining notes are on the crystal's structure and ground state.", "r²SCAN puts the magnetic metals Cr, Fe and Co too low in energy beside many of their compounds, so one that has been made can seem unstable, most of all where that element is among its competing phases.", "r²SCAN can give a metal moments that are too large, or that the real one lacks, and can choose the wrong order."], "structure": {"cell": {"a": 8.68, "b": 4.983, "c": 7.918, "beta": 89.41}, "sites": [["Zr", "2a", 0, 0, 0], ["Zr", "2a", 0.3344, 0, 0.8672], ["Ti", "2a", -0.0015, 0, 0.3773], ["Ti", "2a", 0.3318, 0, 0.4882], ["Cr", "2a", 0.6668, 0, 0.9225], ["Cr", "2a", 0.6647, 0, 0.4384], ["Cr", "4b", 0.0807, 0.2406, 0.6671], ["Fe", "2a", 0.497, 0, 0.1917], ["Fe", "2a", 0.8346, 0, 0.6701], ["Fe", "4b", 0.2495, 0.247, 0.1916]], "relaxed_in": "r²SCAN", "starting_structure": "a calculated one from the Alexandria database"}, "values": {"filled_shells": {"Zr 4d": {"electrons_per_atom": 3.2, "centre_eV": -1.94, "lower_mark_eV": -4.0, "upper_mark_eV": -0.5}, "Ti 3d": {"electrons_per_atom": 2.8, "centre_eV": -1.68, "lower_mark_eV": -3.7, "upper_mark_eV": -0.5}, "Cr 3d": {"electrons_per_atom": 5.2, "centre_eV": -1.88, "lower_mark_eV": -3.6, "upper_mark_eV": -0.5}, "Fe 3d": {"electrons_per_atom": 6.7, "centre_eV": -2.49, "lower_mark_eV": -4.0, "upper_mark_eV": -0.8}}, "states_at_the_fermi_level_per_eV_per_atom": 0.59, "mean_states_per_eV_per_atom_in_ranges_from_the_fermi_level": {"−1.5 to 0 eV": 1.31, "−0.3 to 0 eV": 0.75, "0 to 0.3 eV": 0.75, "0 to 1.5 eV": 1.09}, "shares_at_the_fermi_level_percent": {"Cr 3d": 36, "Fe 3d": 24, "Ti 3d": 14, "Zr 4d": 13, "the rest": 14}, "states_at_the_fermi_level_per_eV_per_atom_of_its_element": {"Zr 4d": 0.46, "Ti 3d": 0.48, "Cr 3d": 0.64, "Fe 3d": 0.42}}, "ground_state": {"method": "r²SCAN", "program": "our DFT code", "energy_above_hull_meV_per_atom": 147, "magnetic_order": "antiferromagnetic"}, "notes_on_the_results": {"notes": ["Within 1.5 eV of the Fermi level the density of states, per eV and atom and averaged over about 0.1 eV, is highest (1.82) at −1.25 eV. Within 1.5 eV of the Fermi level it is lowest (0.59) at the Fermi level."]}, "run_times": {"this_property": ["Our DFT code, r²SCAN single point with density of states (24 atoms, 192 k-points, 1,125-point k-mesh for the density of states, spin-polarised): 12 min on 16 vCPUs (Intel Xeon)."]}}